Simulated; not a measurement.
{"formula": "RbK3(NO3)4", "space_group": "R32", "property": "electric field gradients and quadrupole couplings", "method": {"name": "r²SCAN", "program": "dft", "known_error": "In our tests on 74 crystals, 83 quadrupole couplings of various elements lay typically 10% from the measured ones, and within 25% four times in five, though small ones can be far off."}, "notes": ["The gradients are for atoms at rest. Vzz is the tensor's principal value of largest size. A coupling is the size of eQVzz/h, for the isotope's tabulated quadrupole moment Q (Stone, IAEA, INDC(NDS)-0833, 2021). A site's number counts its element's sites in the structure's order.", "The remaining notes are on the crystal's structure and ground state.", "The gap in r²SCAN is typically 20 to 30% too narrow, by our tests."], "caution": "Some of these results are doubtful; see the notes after them.", "structure": {"cell": {"a": 11.274, "c": 9.78}, "sites": [["Rb", "3a", 0, 0, 0], ["K", "9d", 0.5137, 0, 0], ["N", "3b", 0, 0, 0.5], ["N", "9e", 0.4859, 0, 0.5], ["O", "9e", 0.5971, 0, 0.5], ["O", "9e", 0.8889, 0, 0.5], ["O", "18f", 0.0418, 0.2226, 0.8246]], "relaxed_in": "r²SCAN", "starting_structure": "a calculated one from the Alexandria database"}, "values": {"sites": {"Rb": {"Vzz_1e21_V_per_m2": -2.14, "asymmetry": 0.0, "isotope": "87Rb", "quadrupole_coupling_size_MHz": 6.92, "highest_NQR_line_MHz": 3.46}, "K": {"Vzz_1e21_V_per_m2": -0.32, "asymmetry": 0.27, "isotope": "39K", "quadrupole_coupling_size_MHz": 0.471, "highest_NQR_line_MHz": 0.239}, "N1": {"Vzz_1e21_V_per_m2": -0.058, "asymmetry": 0.0, "Vzz_axis": "along c", "isotope": "14N", "quadrupole_coupling_size_MHz": 0.029, "highest_NQR_line_MHz": 0.022}, "N2": {"Vzz_1e21_V_per_m2": -0.072, "asymmetry": 0.21, "Vzz_axis": "at 74° to its shortest bond (to O)", "isotope": "14N", "quadrupole_coupling_size_MHz": 0.035, "highest_NQR_line_MHz": 0.028}, "O1": {"Vzz_1e21_V_per_m2": 21.8, "asymmetry": 0.86, "isotope": "17O", "quadrupole_coupling_size_MHz": 13.5, "highest_NQR_line_MHz": 3.65}, "O2": {"Vzz_1e21_V_per_m2": 21.8, "asymmetry": 0.86, "isotope": "17O", "quadrupole_coupling_size_MHz": 13.5, "highest_NQR_line_MHz": 3.65}, "O3": {"Vzz_1e21_V_per_m2": 21.8, "asymmetry": 0.87, "isotope": "17O", "quadrupole_coupling_size_MHz": 13.5, "highest_NQR_line_MHz": 3.64}}}, "ground_state": {"method": "r²SCAN", "program": "dft", "energy_above_hull_meV_per_atom": 31, "magnetic_order": "none"}, "notes_on_the_results": {"notes": ["By Löwdin's projections, N1's p orbital along the axis of Vzz holds 1.15 electrons, and the two across it 0.98 each on average; N2's p orbital along the axis of Vzz holds 1.14 electrons, and the two across it 0.99 each on average. These counts move charge from anions to cations, so they compare only between sites with like neighbours, and to about 0.03 electron. In our tests an imbalance of under 0.2 electron followed the gradient poorly.", "Where the asymmetry is near 1, Vzz's sign and axis say little."]}, "run_times": {"this_property": ["r²SCAN single point with electric field gradients (20 atoms, 5×5×5 k-mesh): 24 s on 4 vCPUs (Intel Xeon).", "r²SCAN single point (20 atoms, 5×5×5 k-mesh): 38 s on 4 vCPUs (Intel Xeon).", "Together these used 4.1 vCPU-minutes."]}}